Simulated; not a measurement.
{"formula": "Na2PmDyTe4", "space_group": "P2/m", "property": "band gap", "method": {"name": "HSE06, without phonons or spin–orbit coupling, but for the values that name the coupling", "program": "our DFT code", "known_error": "In our tests on six semiconductors with 4f electrons in the core, HSE06's gap was narrower than the measured one, mostly an edge of absorption, by 0.35 eV on average and by up to 0.6."}, "notes": ["Real 4f levels can lie within the gap, and absorb light below it.", "Coordinates of k are in the reciprocal axes of the conventional cell.", "The remaining notes are on the crystal's structure and ground state.", "Pm and Dy are calculated as trivalent, with their 4f electrons held in the core, so those moments and levels are left out. Their PAW files are pslibrary's, regenerated with an added f projector that was set by agreement with VASP.", "The ground state's values with spin–orbit coupling are our DFT code's without it, plus the changes that VASP finds in r²SCAN, since our DFT code can't add it with our PAW files that hold 4f electrons in the core."], "caution": "The crystal's structure or ground state is in some doubt; see the notes after the results.", "structure": {"cell": {"a": 7.687, "b": 4.44, "c": 7.859, "beta": 109.03}, "sites": [["Na", "1a", 0, 0, 0], ["Na", "1e", 0.5, 0.5, 0], ["Pm", "1f", 0, 0.5, 0.5], ["Dy", "1g", 0.5, 0, 0.5], ["Te", "2m", 0.2522, 0, 0.7399], ["Te", "2n", 0.2599, 0.5, 0.2633]], "relaxed_in": "r²SCAN+rVV10", "starting_structure": "a calculated one from the Alexandria database"}, "values": {"band_gap_eV": 1.72, "gap_type": "direct", "valence_top_at": "Γ", "conduction_bottom_at": "Γ", "least_direct_gap_eV": 1.72, "band_gap_with_spin_orbit_eV": 1.42, "least_direct_gap_with_spin_orbit_eV": 1.42}, "ground_state": {"method": "r²SCAN+rVV10", "program": "our DFT code", "energy_above_hull_meV_per_atom": 2, "band_gap_eV": 1.38, "band_gap_with_spin_orbit_eV": 1.09, "magnetic_order_without_4f_moments": "none"}, "notes_on_the_results": {"notes": ["The conduction bands are as low at the zone-boundary point k = (0.5, 0.5, −0.5), to within 0.01 eV.", "The gap with spin–orbit coupling is HSE06's, less the 0.30 eV that the coupling takes from the gap in VASP's r²SCAN on this structure. That is only an estimate, and may be too wide, since VASP's band edges weren't searched for. The least direct gap with it is estimated in the same way. The coupling can't be added in our DFT code, since our PAW files with 4f electrons in the core are only scalar-relativistic.", "The remaining notes are on the crystal's structure and ground state.", "The ground state's band edges weren't searched for again with spin–orbit coupling, so its gap with that may be too wide."]}, "run_times": {"this_property": ["Our DFT code, HSE06 single point with band energies (8 atoms, 54 k-points, bands at 3 k-points): 4.0 min on 16 vCPUs (Intel Xeon)."]}}